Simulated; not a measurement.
{"series": "A molecule parts over two of the surface's atoms (the etchant: HF; the surface: fluorinated anatase TiO₂(101), with 5.2 terminal F and 5.2 bridging F per nm²; the site: 2; the cation's halogens: F; the atoms to which its halves are drawn: Ti and O)", "what_changes": "the proton's relay", "about": "These values are gathered from the members' own records, and the series may have further members that aren't given here. A pair of members is compared in the methods that have both. The methods disagree on it if two put it in opposite orders, each by more than any stated margin, and it's otherwise too close to tell if one is within that margin. Signs are counted likewise. A percentage is null where the mean size is within the margin. Agreement between methods doesn't show that they're right.", "quantities": [{"quantity": "the barrier from the lowest earlier minimum on the surface to the saddle, in eV", "methods_and_checks": ["Plane-wave PAW DFT on slabs in VASP 6.6.1, with no zero-point terms. A learned potential proposed the structures, r²SCAN+rVV10 converged them, and any other method is a single point on those. This sort of step hasn't been checked against measurements. Where 17 saddles from the same search were set against experiments, mostly for small molecules on silicon and metals, r²SCAN+rVV10's energy from the gas was off by 0.38 eV on average (70% of their mean size), and too low in 16. These checks, and any counts of repeated searches, are from calculations in our DFT code, another code. The quickest 26 of 28 steps that were searched afresh in both codes had the same sort of outcome, though in one a search found only a part of the path. Their r²SCAN+rVV10 barriers and other energies differed by a mean 0.018 eV (under 2%), and by at most 0.05 eV but for two reaction energies (0.13 and 0.28 eV), whose searches probably found different products. The other 2 weren't compared. RPBE has no dispersion term, so can put a state that dispersion binds, as it does a large adsorbed molecule, far too high. The methods' agreement is therefore also counted without it."], "members": [{"member": "HF", "note": "In its path's product the new halogen lies nearer to a second cation, Ti139.", "r²SCAN+rVV10": 0.89, "HSE06-D3(BJ)": 1.21, "rev-vdW-DF2": 0.93, "RPBE": 1.39}, {"member": "H₂O", "note": "Only a later part of the step has a saddle. In its path's product the new halogen lies nearer to a second cation, Ti139."}, {"member": "none", "note": "In its path's product the new halogen lies nearer to a second cation, Ti139. ", "r²SCAN+rVV10": 1.61, "HSE06-D3(BJ)": 1.85, "rev-vdW-DF2": 1.69, "RPBE": 2.1}], "agreement": {"margin": 0.03, "all methods but RPBE": {"on_each_member's_sign": {"agree": 2, "disagree": 0}, "on_each_pair's_order": {"agree": 1, "disagree": 0}}, "all methods": {"on_each_member's_sign": {"agree": 2, "disagree": 0}, "on_each_pair's_order": {"agree": 1, "disagree": 0}}, "HSE06-D3(BJ) against r²SCAN+rVV10": {"on_each_member's_sign": {"agree": 2, "disagree": 0}, "on_each_pair's_order": {"agree": 1, "disagree": 0}, "mean_difference": 0.28, "mean_absolute_difference_as_percent_of_the_mean_size": 22.4, "mean_absolute_difference_in_changes_between_members_as_percent_of_their_mean_size": 11.1}, "rev-vdW-DF2 against r²SCAN+rVV10": {"on_each_member's_sign": {"agree": 2, "disagree": 0}, "on_each_pair's_order": {"agree": 1, "disagree": 0}, "mean_difference": 0.06, "mean_absolute_difference_as_percent_of_the_mean_size": 4.8, "mean_absolute_difference_in_changes_between_members_as_percent_of_their_mean_size": 5.6}, "RPBE against r²SCAN+rVV10": {"on_each_member's_sign": {"agree": 2, "disagree": 0}, "on_each_pair's_order": {"agree": 1, "disagree": 0}, "mean_difference": 0.495, "mean_absolute_difference_as_percent_of_the_mean_size": 39.6, "mean_absolute_difference_in_changes_between_members_as_percent_of_their_mean_size": 1.4}}}, {"quantity": "the largest rise on the whole way from the reactants to the products, any desorption included, in eV", "methods_and_checks": ["Plane-wave PAW DFT on slabs in VASP 6.6.1, with no zero-point terms. A learned potential proposed the structures, r²SCAN+rVV10 converged them, and any other method is a single point on those. This sort of step hasn't been checked against measurements. Where 17 saddles from the same search were set against experiments, mostly for small molecules on silicon and metals, r²SCAN+rVV10's energy from the gas was off by 0.38 eV on average (70% of their mean size), and too low in 16. These checks, and any counts of repeated searches, are from calculations in our DFT code, another code. The quickest 26 of 28 steps that were searched afresh in both codes had the same sort of outcome, though in one a search found only a part of the path. Their r²SCAN+rVV10 barriers and other energies differed by a mean 0.018 eV (under 2%), and by at most 0.05 eV but for two reaction energies (0.13 and 0.28 eV), whose searches probably found different products. The other 2 weren't compared. RPBE has no dispersion term, so can put a state that dispersion binds, as it does a large adsorbed molecule, far too high. The methods' agreement is therefore also counted without it."], "members": [{"member": "HF", "note": "It includes the relay's own desorption. In its path's product the new halogen lies nearer to a second cation, Ti139.", "r²SCAN+rVV10": 1.12, "HSE06-D3(BJ)": 1.3, "rev-vdW-DF2": 1.18, "RPBE": 1.41}, {"member": "H₂O", "note": "Only a later part of the step has a saddle. In its path's product the new halogen lies nearer to a second cation, Ti139."}, {"member": "none", "note": "In its path's product the new halogen lies nearer to a second cation, Ti139. ", "r²SCAN+rVV10": 1.61, "HSE06-D3(BJ)": 1.85, "rev-vdW-DF2": 1.69, "RPBE": 2.1}], "agreement": {"margin": 0.03, "all methods but RPBE": {"on_each_member's_sign": {"agree": 2, "disagree": 0}, "on_each_pair's_order": {"agree": 1, "disagree": 0}}, "all methods": {"on_each_member's_sign": {"agree": 2, "disagree": 0}, "on_each_pair's_order": {"agree": 1, "disagree": 0}}, "HSE06-D3(BJ) against r²SCAN+rVV10": {"on_each_member's_sign": {"agree": 2, "disagree": 0}, "on_each_pair's_order": {"agree": 1, "disagree": 0}, "mean_difference": 0.21, "mean_absolute_difference_as_percent_of_the_mean_size": 15.4, "mean_absolute_difference_in_changes_between_members_as_percent_of_their_mean_size": 12.2}, "rev-vdW-DF2 against r²SCAN+rVV10": {"on_each_member's_sign": {"agree": 2, "disagree": 0}, "on_each_pair's_order": {"agree": 1, "disagree": 0}, "mean_difference": 0.07, "mean_absolute_difference_as_percent_of_the_mean_size": 5.1, "mean_absolute_difference_in_changes_between_members_as_percent_of_their_mean_size": 4.1}, "RPBE against r²SCAN+rVV10": {"on_each_member's_sign": {"agree": 2, "disagree": 0}, "on_each_pair's_order": {"agree": 1, "disagree": 0}, "mean_difference": 0.39, "mean_absolute_difference_as_percent_of_the_mean_size": 28.6, "mean_absolute_difference_in_changes_between_members_as_percent_of_their_mean_size": 40.8}}}, {"quantity": "the saddle's energy from the gas, in eV", "methods_and_checks": ["Plane-wave PAW DFT on slabs in VASP 6.6.1, with no zero-point terms. A learned potential proposed the structures, r²SCAN+rVV10 converged them, and any other method is a single point on those. This sort of step hasn't been checked against measurements. Where 17 saddles from the same search were set against experiments, mostly for small molecules on silicon and metals, r²SCAN+rVV10's energy from the gas was off by 0.38 eV on average (70% of their mean size), and too low in 16. These checks, and any counts of repeated searches, are from calculations in our DFT code, another code. The quickest 26 of 28 steps that were searched afresh in both codes had the same sort of outcome, though in one a search found only a part of the path. Their r²SCAN+rVV10 barriers and other energies differed by a mean 0.018 eV (under 2%), and by at most 0.05 eV but for two reaction energies (0.13 and 0.28 eV), whose searches probably found different products. The other 2 weren't compared. RPBE has no dispersion term, so can put a state that dispersion binds, as it does a large adsorbed molecule, far too high. The methods' agreement is therefore also counted without it."], "members": [{"member": "HF", "note": "In its path's product the new halogen lies nearer to a second cation, Ti139.", "r²SCAN+rVV10": 0.16, "HSE06-D3(BJ)": 0.63, "rev-vdW-DF2": 0.35, "RPBE": 1.27}, {"member": "H₂O", "note": "Only a later part of the step has a saddle. In its path's product the new halogen lies nearer to a second cation, Ti139."}, {"member": "none", "note": "In its path's product the new halogen lies nearer to a second cation, Ti139. ", "r²SCAN+rVV10": 1.34, "HSE06-D3(BJ)": 1.65, "rev-vdW-DF2": 1.49, "RPBE": 2.11}], "agreement": {"margin": 0.03, "all methods but RPBE": {"on_each_member's_sign": {"agree": 2, "disagree": 0}, "on_each_pair's_order": {"agree": 1, "disagree": 0}}, "all methods": {"on_each_member's_sign": {"agree": 2, "disagree": 0}, "on_each_pair's_order": {"agree": 1, "disagree": 0}}, "HSE06-D3(BJ) against r²SCAN+rVV10": {"on_each_member's_sign": {"agree": 2, "disagree": 0}, "on_each_pair's_order": {"agree": 1, "disagree": 0}, "mean_difference": 0.39, "mean_absolute_difference_as_percent_of_the_mean_size": 52.0, "mean_absolute_difference_in_changes_between_members_as_percent_of_their_mean_size": 13.6}, "rev-vdW-DF2 against r²SCAN+rVV10": {"on_each_member's_sign": {"agree": 2, "disagree": 0}, "on_each_pair's_order": {"agree": 1, "disagree": 0}, "mean_difference": 0.17, "mean_absolute_difference_as_percent_of_the_mean_size": 22.7, "mean_absolute_difference_in_changes_between_members_as_percent_of_their_mean_size": 3.4}, "RPBE against r²SCAN+rVV10": {"on_each_member's_sign": {"agree": 2, "disagree": 0}, "on_each_pair's_order": {"agree": 1, "disagree": 0}, "mean_difference": 0.94, "mean_absolute_difference_as_percent_of_the_mean_size": 125.3, "mean_absolute_difference_in_changes_between_members_as_percent_of_their_mean_size": 28.8}}}, {"quantity": "the adsorption energy, in eV", "methods_and_checks": ["Plane-wave PAW DFT on slabs in VASP 6.6.1, with no zero-point terms. A learned potential proposed the structures, r²SCAN+rVV10 converged them, and any other method is a single point on those. This sort of step hasn't been checked against measurements. Where 17 saddles from the same search were set against experiments, mostly for small molecules on silicon and metals, r²SCAN+rVV10's energy from the gas was off by 0.38 eV on average (70% of their mean size), and too low in 16. These checks, and any counts of repeated searches, are from calculations in our DFT code, another code. The quickest 26 of 28 steps that were searched afresh in both codes had the same sort of outcome, though in one a search found only a part of the path. Their r²SCAN+rVV10 barriers and other energies differed by a mean 0.018 eV (under 2%), and by at most 0.05 eV but for two reaction energies (0.13 and 0.28 eV), whose searches probably found different products. The other 2 weren't compared. RPBE has no dispersion term, so can put a state that dispersion binds, as it does a large adsorbed molecule, far too high. The methods' agreement is therefore also counted without it."]}, {"quantity": "the reaction energy, in eV", "methods_and_checks": ["Plane-wave PAW DFT on slabs in VASP 6.6.1, with no zero-point terms. A learned potential proposed the structures, r²SCAN+rVV10 converged them, and any other method is a single point on those. This sort of step hasn't been checked against measurements. Where 17 saddles from the same search were set against experiments, mostly for small molecules on silicon and metals, r²SCAN+rVV10's energy from the gas was off by 0.38 eV on average (70% of their mean size), and too low in 16. These checks, and any counts of repeated searches, are from calculations in our DFT code, another code. The quickest 26 of 28 steps that were searched afresh in both codes had the same sort of outcome, though in one a search found only a part of the path. Their r²SCAN+rVV10 barriers and other energies differed by a mean 0.018 eV (under 2%), and by at most 0.05 eV but for two reaction energies (0.13 and 0.28 eV), whose searches probably found different products. The other 2 weren't compared. RPBE has no dispersion term, so can put a state that dispersion binds, as it does a large adsorbed molecule, far too high. The methods' agreement is therefore also counted without it. A relay comes back unchanged, so it can't change this energy. Any differences here only show which forms of the surface and the product each case's search found."], "members": [{"member": "HF", "note": "It's to the lowest product found. The path's own is +0.39 eV in r²SCAN+rVV10. In the lowest product H160 lies 1.8 Å under Ti140, where it may not get directly from the gas.", "r²SCAN+rVV10": 0.28, "HSE06-D3(BJ)": 0.64, "rev-vdW-DF2": 0.45, "RPBE": 1.13}, {"member": "H₂O", "note": "Its own record lists a doubt. It's to the lowest product found. The path's own is +0.39 eV in r²SCAN+rVV10. In the lowest product H160 lies 1.8 Å under Ti140, where it may not get directly from the gas.", "r²SCAN+rVV10": 0.29, "HSE06-D3(BJ)": 0.61, "rev-vdW-DF2": 0.45, "RPBE": 1.13}, {"member": "none", "note": "Its path ends as *TiF–F + H (on 1 O), where F157 is shared with Ti139. It's to the lowest product found, which is at another bond or site than the path. The path's own is +0.39 eV in r²SCAN+rVV10. In the lowest product H158 lies 1.8 Å under Ti140, where it may not get directly from the gas. ", "r²SCAN+rVV10": 0.28, "HSE06-D3(BJ)": 0.64, "rev-vdW-DF2": 0.46, "RPBE": 1.14}], "agreement": {"margin": 0.03, "all methods but RPBE": {"on_each_member's_sign": {"agree": 3, "disagree": 0}, "on_each_pair's_order": {"agree": 0, "disagree": 0, "too_close_to_tell": 3}}, "all methods": {"on_each_member's_sign": {"agree": 3, "disagree": 0}, "on_each_pair's_order": {"agree": 0, "disagree": 0, "too_close_to_tell": 3}}, "HSE06-D3(BJ) against r²SCAN+rVV10": {"on_each_member's_sign": {"agree": 3, "disagree": 0}, "on_each_pair's_order": {"agree": 0, "disagree": 0, "too_close_to_tell": 3}, "mean_difference": 0.347, "mean_absolute_difference_as_percent_of_the_mean_size": 122.4, "mean_absolute_difference_in_changes_between_members_as_percent_of_their_mean_size": null}, "rev-vdW-DF2 against r²SCAN+rVV10": {"on_each_member's_sign": {"agree": 3, "disagree": 0}, "on_each_pair's_order": {"agree": 0, "disagree": 0, "too_close_to_tell": 3}, "mean_difference": 0.17, "mean_absolute_difference_as_percent_of_the_mean_size": 60.0, "mean_absolute_difference_in_changes_between_members_as_percent_of_their_mean_size": null}, "RPBE against r²SCAN+rVV10": {"on_each_member's_sign": {"agree": 3, "disagree": 0}, "on_each_pair's_order": {"agree": 0, "disagree": 0, "too_close_to_tell": 3}, "mean_difference": 0.85, "mean_absolute_difference_as_percent_of_the_mean_size": 300.0, "mean_absolute_difference_in_changes_between_members_as_percent_of_their_mean_size": null}}}]}